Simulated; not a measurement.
{"material": "R-3m Ti₈C₅(01-12) on Pm-3m ErMg(100)", "family": "joints between two conductors", "design": {"substrate": "ErMg", "film": "Ti8C5", "fit": 1}, "method": "One abrupt interface between two stoichiometric slabs in vacuum, at 0 K, with the film strained to the substrate. Indices are on the axes of each space group's standard setting. Each crystal was relaxed beforehand in r²SCAN+rVV10 in VASP. The learned potential PET-MAD ranked its faces and endings, and with D3 chose the arrangement, and but for magnetic metals and some other magnets set the film's thinning and inner displacements and each slab's far face, which DFT holds as they are. r²SCAN+rVV10 in our DFT code (PAW, 480 eV, dipole correction) relaxed up to 6 Å on each side of the interface, and the same atoms of each slab alone, for up to three pairs of endings. The values are those of the pair with the highest work of separation less the cost of its two cuts, which is the potential's less what the bare slabs gain in DFT.", "check_against_measurements": {"summary": "The works were compared with published values for 30 pairs. The 6 pairs of solid elements, whose values rest on estimated surface energies, were 0.27 J/m² off (root mean square), but the 24 of a metal on a carbide, nitride or boride, mostly measured as liquid drops and then raised by 28% (the median by which the solid metals' calculated surface energies exceed their liquids' measured surface tensions), were 1.3 J/m² too high on average, and their differences hardly beat predicting none (1.15 against 1.26 J/m²). The work functions of 41 faces, nearly all of elements, were 0.31 eV off, and 0.11 eV too low on average. Works between other compounds, and the distance, are unchecked. About a fifth of the library was added after this comparison: most of its magnets, ordered alloys and semimetals, every crystal of over 24 atoms, and those with Pr, Nd or a noble gas.", "properties": {"work of separation": {"bar": "missed, with an error in a change of 1.18 J/m², against a bar of 0.45 and 1.44 for predicting no change", "least_change_taken_as_resolved": "1.45 J/m²"}, "contact potential": {"bar": "missed, with an error in a change of 0.41 eV, against a bar of 0.30 and 0.82 for predicting no change", "least_change_taken_as_resolved": "0.45 eV"}}}, "known_limit": "Where our DFT code holds a lanthanide's 4f shell in the core, it uses pslibrary's PAW files with an added f projector. That projector was set by agreement with VASP, so a repeat in VASP isn't wholly independent.", "warnings": ["The 4f electrons of Er are held in the core, as for a trivalent atom, by pslibrary's PAW files with an added f projector that was set by agreement with VASP.", "Nothing tests how far the two crystals would react in time, or whether this interface could be grown. Other faces, endings or oxygen contents can give very different values."], "substrate": {"formula": "ErMg", "space_group": "Pm-3m", "lattice_lengths_A": [3.749, 3.749, 3.749], "face": "(100)", "cells_in_the_ending": 1, "outer_planes_before_relaxing": "Er, Mg at 1.9 Å", "on_the_relaxed_bare_face": "each element's outermost atom lies at a depth of 0.0 Å for Er and 1.8 Å for Mg", "bare_work_function_eV": 3.09}, "film": {"formula": "Ti8C5", "space_group": "R-3m", "lattice_lengths_A": [6.117, 6.117, 14.826], "face": "(01-12)", "cells_in_the_ending": 1, "outer_planes_before_relaxing": "Ti₄C₂, Ti₄C₃ at 2.2 Å", "on_the_relaxed_bare_face": "each element's outermost atom lies at a depth of 0.0 Å for C and 0.1 Å for Ti", "note": "The lattice lengths are the unstrained crystal's, and the bare levels the strained film's.", "bare_work_function_eV": 3.92}, "fit": "2 cells of Ti₈C₅(01-12) on 5 of ErMg(100), with [20-2-1] along [012], in 70.3 Å² and 118 atoms; the film is strained by −2.4% and −3.1% in the plane and +1.9% along its normal", "values": {"work_of_separation_J_per_m2": 2.29, "shortest_distance_across_A": 2.49, "contact_potential_eV": 0.84}, "standard_errors": {"contact_potential_eV": 0.08, "shortest_distance_across_A": 0.05}, "definitions": {"work_of_separation_J_per_m2": "The energy to part the interface into two relaxed slabs, with the film still strained.", "shortest_distance_across_A": "The shortest distance between an atom of the substrate and one of the film.", "contact_potential_eV": "The film's work function less the substrate's, on the bare faces that join.", "standard_errors": "Rough allowances for tied endings, a field in a slab, charge in r²SCAN's bands or a semimetal's gap on the k-mesh. They aren't statistical, and leave out the method's own error."}, "search": ["the learned potential PET-MAD, with D3's dispersion, relaxed 32 placings of 4 pairs of endings, and has a work of separation of 2.38 J/m² for this one", "ErMg ends, before relaxing and in one cell of its face, in Er, Mg at 1.9 Å", "Ti₈C₅ ends, before relaxing and in one cell of its face, in Ti₄C₂, Ti₄C₃ at 2.2 Å", "the potential has no spin, and was given Y in place of Er"], "other_endings": ["in the same DFT with Ti₈C₅ ending in Ti₄C₃, Ti₄C₂ at 2.2 Å, which ranks 0.01 J/m² behind: contact potential +1.01 eV and work of separation 2.29 J/m², with a bare work function of 4.09 eV for Ti₈C₅ and C–Er nearest across (its joined cell's furthest atom, of Er, moved 0.55 Å)", "in the same DFT with ErMg ending in Mg, Er at 1.9 Å, which ranks 0.62 J/m² behind: contact potential +0.35 eV and work of separation 1.71 J/m², with a bare work function of 3.58 eV for ErMg and C–Mg nearest across (its joined cell's furthest atom, of Mg, moved 1.61 Å; less sure, for a rearranged joined cell)", "another pair of endings ties with the first, in this ranking or in the potential's alone, so its values could have come first"], "bonding": "shortest distance across 2.49 Å (C–Er, the film's atom first); contacts within 1.17 times their covalent radii and 0.7 Å of both atoms' shortest: C–Er 7.1 per nm² at 2.49–2.95 Å, Ti–Er 17.1 per nm² at 2.71–3.79 Å", "structure": {"cell_A": [[3.749, 7.497, 0.0], [-7.497, 3.749, 0.0], [0.0, 0.0, 40.32]], "symbols": "Mg Er Mg Er Mg Er Mg Er Mg Er Mg Er Mg Er Mg Er Mg Er Mg Er Mg Er Mg Er Mg Er Mg Er Mg Er Mg Er Mg Er Mg Er Mg Er Mg Er Ti Ti C C C Ti Ti Ti Ti C C Ti Ti Ti Ti C C C Ti Ti Ti Ti C C Ti Ti Ti Ti C C C Ti Ti Ti Ti C C Ti Ti Ti Ti C C C Ti Ti Ti Ti C C Ti Ti Ti Ti C C C Ti Ti Ti Ti C C Ti Ti Ti Ti C C C Ti Ti Ti Ti C C Ti Ti", "substrate_atoms": 40, "positions_from_the_learned_potential_A": [[-1.87, 5.62, 6.65], [-3.75, 3.75, 8.63], [-1.87, 5.62, 10.57], [-3.75, 3.75, 12.48], [-1.87, 5.62, 14.35], [-3.73, 3.7, 16.3], [-1.9, 5.65, 18.17], [-3.45, 3.59, 20.08], [-1.87, 9.37, 6.65], [-3.75, 7.5, 8.63], [-1.87, 9.37, 10.57], [-3.75, 7.5, 12.48], [-1.87, 9.37, 14.35], [-3.79, 7.49, 16.3], [-2.06, 9.46, 18.3], [-3.89, 7.25, 20.12], [-5.62, 5.62, 6.65], [3.75, 7.5, 8.63], [-5.62, 5.62, 10.57], [0.0, 0.0, 12.48], [-5.62, 5.62, 14.35], [-3.74, 11.23, 16.18], [-5.69, 5.46, 18.2], [-0.05, 0.22, 20.46], [1.87, 5.62, 6.65], [-0.0, 3.75, 8.63], [1.88, 5.62, 10.57], [-0.0, 3.75, 12.48], [1.87, 5.62, 14.35], [0.04, 3.79, 16.32], [1.99, 5.8, 18.25], [0.05, 3.97, 20.1], [-1.87, 1.87, 6.65], [-0.0, 7.5, 8.63], [-1.87, 1.87, 10.57], [-0.0, 7.5, 12.48], [-1.87, 1.87, 14.35], [-0.03, 7.53, 16.32], [-1.72, 1.76, 18.15], [-0.21, 7.52, 20.17], [-4.78, 9.1, 33.54], [-0.03, 4.44, 33.54], [0.87, 6.31, 33.66], [-1.02, 2.6, 33.67], [-5.7, 7.28, 33.58], [-0.99, 7.32, 33.48], [1.75, 8.23, 33.48], [-5.69, 7.23, 31.43], [0.85, 6.35, 31.38], [-1.01, 7.26, 31.41], [1.8, 8.2, 31.4], [-1.01, 2.56, 31.37], [-1.96, 5.43, 31.34], [-1.02, 7.23, 29.3], [1.83, 8.18, 29.3], [-1.01, 2.57, 29.22], [0.87, 6.31, 29.22], [-1.95, 5.38, 29.21], [-4.74, 9.15, 29.13], [-0.1, 4.46, 29.14], [-1.93, 5.34, 27.1], [-1.02, 2.59, 27.03], [-4.75, 9.11, 27.05], [-0.07, 4.43, 27.03], [0.87, 6.28, 27.02], [-5.7, 7.27, 26.96], [-4.78, 9.06, 24.96], [-0.05, 4.41, 24.93], [0.86, 6.29, 24.85], [-1.01, 2.55, 24.83], [-5.69, 7.23, 24.84], [-0.99, 7.25, 24.74], [1.77, 8.18, 24.82], [-0.01, 9.08, 22.77], [0.89, 6.28, 22.77], [-0.97, 7.27, 22.54], [1.85, 8.09, 22.52], [-2.83, 8.23, 22.77], [-1.95, 5.48, 22.36], [-2.91, 3.48, 33.54], [-1.91, 10.06, 33.54], [-4.76, 4.44, 33.66], [-2.89, 8.22, 33.67], [-0.08, 9.15, 33.58], [-6.62, 5.44, 33.48], [-3.87, 6.36, 33.48], [-0.07, 9.11, 31.43], [-4.77, 4.47, 31.38], [-6.64, 5.39, 31.41], [-3.82, 6.33, 31.4], [-2.88, 8.18, 31.37], [-3.84, 11.05, 31.34], [-6.65, 5.35, 29.3], [-3.79, 6.3, 29.3], [-2.88, 8.19, 29.22], [-4.75, 4.44, 29.22], [-3.82, 11.0, 29.21], [-2.87, 3.52, 29.13], [-1.97, 10.08, 29.14], [-3.8, 10.95, 27.08], [-2.88, 8.2, 27.03], [-2.88, 3.5, 27.03], [-1.94, 10.05, 27.05], [-4.74, 4.41, 27.02], [-0.07, 9.15, 26.97], [-2.89, 3.47, 24.93], [-1.88, 10.03, 24.96], [-4.75, 4.44, 24.83], [-2.87, 8.17, 24.83], [-0.06, 9.11, 24.86], [-6.62, 5.41, 24.82], [-3.82, 6.31, 24.72], [-5.7, 7.18, 22.74], [-4.8, 4.48, 22.75], [-6.68, 5.32, 22.56], [-3.82, 6.35, 22.48], [-1.04, 2.49, 22.75], [-3.82, 10.97, 23.1]], "relaxed_positions_A": [[-1.87, 5.62, 6.65], [-3.75, 3.75, 8.63], [-1.87, 5.62, 10.57], [-3.75, 3.75, 12.48], [-1.87, 5.62, 14.35], [-3.72, 3.73, 16.22], [-1.89, 5.68, 18.02], [-3.5, 3.67, 19.88], [-1.87, 9.37, 6.65], [-3.75, 7.5, 8.63], [-1.87, 9.37, 10.57], [-3.75, 7.5, 12.48], [-1.87, 9.37, 14.35], [-3.76, 7.52, 16.2], [-1.98, 9.43, 18.16], [-3.8, 7.19, 19.99], [-5.62, 5.62, 6.65], [3.75, 7.5, 8.63], [-5.62, 5.62, 10.57], [0.0, 0.0, 12.48], [-5.62, 5.62, 14.35], [-3.72, 11.26, 16.16], [-5.6, 5.58, 18.01], [0.03, 0.51, 20.16], [1.87, 5.62, 6.65], [-0.0, 3.75, 8.63], [1.88, 5.62, 10.57], [0.0, 3.75, 12.48], [1.87, 5.62, 14.35], [0.04, 3.8, 16.21], [2.03, 5.75, 18.12], [-0.0, 3.95, 19.84], [-1.87, 1.87, 6.65], [-0.0, 7.5, 8.63], [-1.87, 1.87, 10.57], [0.0, 7.5, 12.48], [-1.87, 1.87, 14.35], [-0.01, 7.52, 16.27], [-1.8, 1.85, 17.98], [-0.04, 7.49, 20.05], [-4.84, 9.03, 33.39], [-0.1, 4.37, 33.39], [0.81, 6.25, 33.52], [-1.08, 2.53, 33.53], [-5.77, 7.21, 33.44], [-1.05, 7.25, 33.33], [1.69, 8.16, 33.33], [-5.75, 7.17, 31.28], [0.79, 6.28, 31.24], [-1.07, 7.2, 31.26], [1.74, 8.13, 31.26], [-1.07, 2.49, 31.23], [-2.02, 5.36, 31.2], [-1.08, 7.16, 29.15], [1.77, 8.11, 29.15], [-1.07, 2.5, 29.07], [0.81, 6.24, 29.08], [-2.01, 5.31, 29.07], [-4.8, 9.08, 28.99], [-0.16, 4.39, 28.99], [-1.99, 5.27, 26.96], [-1.08, 2.52, 26.87], [-4.81, 9.03, 26.89], [-0.12, 4.35, 26.88], [0.82, 6.18, 26.87], [-5.76, 7.18, 26.79], [-4.82, 8.98, 24.79], [-0.11, 4.32, 24.76], [0.82, 6.21, 24.7], [-1.07, 2.47, 24.67], [-5.75, 7.14, 24.67], [-1.03, 7.16, 24.57], [1.73, 8.1, 24.61], [-0.1, 9.01, 22.61], [0.84, 6.19, 22.61], [-1.02, 7.18, 22.34], [1.75, 8.03, 22.31], [-2.88, 8.11, 22.65], [-1.97, 5.38, 22.26], [-2.97, 3.41, 33.39], [-1.97, 9.99, 33.39], [-4.82, 4.37, 33.52], [-2.96, 8.15, 33.53], [-0.14, 9.08, 33.44], [-6.68, 5.37, 33.33], [-3.93, 6.29, 33.33], [-0.13, 9.04, 31.28], [-4.83, 4.41, 31.24], [-6.7, 5.32, 31.26], [-3.88, 6.26, 31.26], [-2.94, 8.11, 31.23], [-3.9, 10.98, 31.2], [-6.71, 5.29, 29.15], [-3.85, 6.24, 29.15], [-2.94, 8.12, 29.07], [-4.82, 4.37, 29.08], [-3.88, 10.93, 29.07], [-2.93, 3.46, 28.99], [-2.03, 10.02, 28.99], [-3.87, 10.89, 26.96], [-2.94, 8.13, 26.88], [-2.94, 3.42, 26.88], [-2.0, 9.98, 26.89], [-4.8, 4.32, 26.87], [-0.13, 9.07, 26.81], [-2.94, 3.38, 24.77], [-1.96, 9.94, 24.8], [-4.81, 4.34, 24.67], [-2.92, 8.06, 24.72], [-0.11, 9.02, 24.71], [-6.69, 5.31, 24.58], [-3.89, 6.22, 24.54], [-5.75, 7.09, 22.52], [-4.86, 4.38, 22.58], [-6.75, 5.23, 22.37], [-3.86, 6.25, 22.29], [-1.11, 2.4, 22.54], [-3.91, 10.87, 22.72]], "largest_force_eV_per_A": 0.046}, "run_times": ["structure search with the learned potential PET-MAD and D3 (118 atoms): 175 s on 16 vCPUs (AMD EPYC).", "r²SCAN+rVV10 relaxation of a slab in our DFT code, 7 runs (40 to 118 atoms): 28 to 557 s each on 16 vCPUs (AMD EPYC, Intel Xeon).", "r²SCAN+rVV10 single point of a slab in our DFT code, 7 runs (40 to 118 atoms): 17 to 642 s each on 16 vCPUs (AMD EPYC, Intel Xeon)."]}